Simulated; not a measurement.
{"formula": "Sc2Pt2Bi", "space_group": "P4/mbm", "property": "relaxed structure and formation energy", "method": {"name": "r²SCAN", "program": "dft", "known_error": "On compounds other than oxides and halides in our tests, it missed measured formation enthalpies by 0.06 eV per atom and volumes by 1.6% on average. Its competing phases and elements may have used any of our builds. Put on one zero, their energies agreed within 0.13 meV per atom in nine of ten, but about one magnetic run in fifty ended in another state."}, "notes": ["A learned potential took the relaxation's first steps, and DFT finished it. No distortion of lower symmetry was looked for, except any that an order of spins or orbitals brings, so the crystal may be unstable against one.", "The values with spin–orbit coupling rest on a further run, with no atom moved. All the others leave it out. In our tests on four compounds of Pb, formation energies lay 0.12 eV per atom below measured enthalpies on average without the coupling, and 0.03 below with it.", "The hull is built from a list of measured and predicted phases of these elements, in the same method. Most of those were relaxed by a learned potential and then loosely by DFT, which in a few left the potential's cell as it was.", "In our tests the cohesive energies of 22 transition metals missed by 0.4 eV per atom on average, and a compound carries its elements' errors in proportion.", "Without spin–orbit coupling, which lowers free atoms of Tl, Pb, Bi and Po, the cohesive energy is too high.", "The states at the Fermi level are averaged over about 0.1 eV.", "The formation energy is relative to hcp Sc (ferromagnetic in r²SCAN, unlike the real metal; the moments lower that metal by about 40 meV per Sc atom), fcc Pt and rhombohedral Bi.", "Our list of phases has no other structure of this formula, so none was compared."], "structure": {"cell": {"a": 7.747, "c": 3.308}, "sites": [["Sc", "4g", 0.1608, 0.6608, 0], ["Pt", "4h", 0.3708, 0.8708, 0.5], ["Bi", "2b", 0, 0, 0.5]], "relaxed_in": "r²SCAN", "before_relaxation": {"source": "a calculated one from the Alexandria database", "space_group": "P4/mbm", "cell": {"a": 7.844, "c": 3.287}, "sites": [["Sc", "4g", 0.1593, 0.6593, 0], ["Pt", "4h", 0.3703, 0.8703, 0.5], ["Bi", "2b", 0, 0, 0.5]]}}, "values": {"formation_energy_eV_per_atom": -1.069, "energy_above_hull_meV_per_atom": 94, "cohesive_energy_eV_per_atom": 5.41, "band_gap_eV": 0.0, "states_at_fermi_level_per_eV_per_atom": 0.46, "unenhanced_sommerfeld_coefficient_mJ_per_K2_per_mol_of_atoms": 1.08, "density_g_per_cm3": 11.53, "volume_Å3_per_atom": 19.85, "magnetic_order": "none", "formation_energy_with_spin_orbit_eV_per_atom": -1.015, "band_gap_with_spin_orbit_eV": 0.0, "states_at_fermi_level_with_spin_orbit_per_eV_per_atom": 0.47, "dimensions_of_bonding": 3, "is_polar": false, "nearest_neighbours_Å": {"Sc–Pt": 2.8, "Pt–Bi": 3.04}, "neighbours": {"Sc": "6 Pt (4 at 2.80 and 2 at 2.83 Å), 3 Sc (2 at 3.31 and 1 at 3.52 Å) and 4 Bi at 3.35 Å", "Pt": "6 Sc (4 at 2.80 and 2 at 2.83 Å), 3 Pt (1 at 2.83 and 2 at 3.31 Å) and 2 Bi at 3.04 Å", "Bi": "4 Pt at 3.04 Å, 2 Bi at 3.31 Å and 8 Sc at 3.35 Å"}, "lowest_mixture_of_other_formulas": [{"formula": "ScPtBi", "space_group": "F-43m", "share_of_atoms": 0.6, "formation_energy_eV_per_atom": -1.058, "structure_is_by_analogy": true}, {"formula": "ScPt", "space_group": "Cmcm", "share_of_atoms": 0.4, "formation_energy_eV_per_atom": -1.32, "structure_is_from": "OQMD"}], "energy_above_that_mixture_meV_per_atom": 94}, "notes_on_the_results": {"notes": ["The ScPt in the mixture lies 15 meV per atom below a measured form, which is in space group Pm-3m (COD 1523662).", "No lower state came from starting with parallel spins."]}, "run_times": {"relaxation_and_ground_state": ["The learned potential PET-MAD, first guess at the structure, which DFT may not use (10 atoms): 13 s on 4 vCPUs (Intel Xeon).", "r²SCAN single point, 5 runs (10 atoms): from 10 s (192 k-points, light settings) to 17 s (450 k-points) on 4 vCPUs, summing to 69 s.", "r²SCAN relaxation (10 atoms, 192 k-points, 5 steps): 23 s on 4 vCPUs (AMD EPYC).", "r²SCAN relaxation (10 atoms, 450 k-points, 4 steps): 11 s on 16 vCPUs (AMD EPYC).", "r²SCAN single point with band energies (10 atoms, 216 k-points, bands at 138 k-points): 11 s on 16 vCPUs (AMD EPYC).", "r²SCAN single point with density of states (10 atoms, 108 k-points, 864-point k-mesh for the density of states): 22 s on 4 vCPUs (AMD EPYC).", "r²SCAN+SOC single point with density of states (10 atoms, 108 k-points, 864-point k-mesh for the density of states): 22 s on 16 vCPUs (AMD EPYC).", "Together these used 20 vCPU-minutes."]}}